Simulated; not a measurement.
{"formula": "Sn3BrF5", "space_group": "P2_1/c", "property": "electric field gradients and quadrupole couplings", "method": {"name": "r²SCAN", "program": "dft", "known_error": "In our tests on 74 crystals, 83 quadrupole couplings of various elements lay typically 10% from the measured ones, and within 25% four times in five, though small ones can be far off."}, "notes": ["The gradients are for atoms at rest. Vzz is the tensor's principal value of largest size. A coupling is the size of eQVzz/h, for the isotope's tabulated quadrupole moment Q (Stone, IAEA, INDC(NDS)-0833, 2021). A site's number counts its element's sites in the structure's order.", "Spin–orbit coupling is left out, which can move the gradients at and beside Sn. In our tests it moved some heavy elements' by next to nothing, and Bi's in Bi₂Se₃ by over half.", "The remaining notes are on the crystal's structure and ground state.", "The gap of a halide in r²SCAN is typically 25 to 35% too narrow, by our tests."], "values": {"sites": {"Sn1": {"Vzz_1e21_V_per_m2": -18.2, "asymmetry": 0.23}, "Sn2": {"Vzz_1e21_V_per_m2": -18.8, "asymmetry": 0.21}, "Sn3": {"Vzz_1e21_V_per_m2": -19.9, "asymmetry": 0.14}, "Br": {"Vzz_1e21_V_per_m2": 2.86, "asymmetry": 0.69, "Vzz_axis": "at 48° to its shortest bond (to Sn)", "isotope": "79Br", "quadrupole_coupling_size_MHz": 21.4, "highest_NQR_line_MHz": 11.5}, "F1": {"Vzz_1e21_V_per_m2": 8.58, "asymmetry": 0.48}, "F2": {"Vzz_1e21_V_per_m2": 6.34, "asymmetry": 0.07}, "F3": {"Vzz_1e21_V_per_m2": 7.78, "asymmetry": 0.49}, "F4": {"Vzz_1e21_V_per_m2": 9.85, "asymmetry": 0.24}, "F5": {"Vzz_1e21_V_per_m2": 8.54, "asymmetry": 0.27}}}, "structure": {"cell": {"a": 4.399, "b": 12.552, "c": 13.483, "beta": 109.01}, "sites": [["Sn", "4e", 0.0079, 0.1242, 0.1568], ["Sn", "4e", 0.4491, 0.1624, 0.8717], ["Sn", "4e", 0.5014, 0.6048, 0.8982], ["Br", "4e", 0.1424, 0.6167, 0.1238], ["F", "4e", 0.1021, 0.6219, 0.5123], ["F", "4e", 0.13, 0.163, 0.6551], ["F", "4e", 0.2838, 0.6082, 0.7273], ["F", "4e", 0.3671, 0.5053, 0.3783], ["F", "4e", 0.4181, 0.7211, 0.393]], "relaxed_in": "r²SCAN", "starting_structure": "a measured one from the Crystallography Open Database"}, "ground_state": {"method": "r²SCAN", "program": "dft", "energy_above_hull_meV_per_atom": 9, "magnetic_order": "none"}, "notes_on_the_results": {"notes": ["By Löwdin's projections, Br's p orbital along the axis of Vzz holds 1.80 electrons, and the two across it 1.83 each on average. These counts move charge from anions to cations, so they compare only between sites with like neighbours, and to about 0.03 electron. In our tests an imbalance of under 0.2 electron followed the gradient poorly."]}, "run_times": {"this_property": ["r²SCAN single point with electric field gradients (36 atoms, 56 k-points): 21 s on 16 vCPUs (AMD EPYC).", "r²SCAN single point (36 atoms, 56 k-points): 61 s on 16 vCPUs (Intel Xeon).", "Together these used 22 vCPU-minutes."]}}